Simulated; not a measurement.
{"formula": "NaZn2GaO4", "space_group": "I-42m", "property": "band gap", "method": {"name": "HSE06, without phonons or spin–orbit coupling, but for the values that name the coupling", "program": "dft", "known_error": "In our tests on 31 oxides and halides of Zn, Cd, Ga, In, Ge, Sn or Sb, HSE06's gap was nearly always narrower than the measured one, by 0.55 eV on average."}, "values": {"band_gap_eV": 3.35, "gap_type": "direct", "valence_top_at": "Γ", "conduction_bottom_at": "Γ", "least_direct_gap_eV": 3.35, "band_gap_with_spin_orbit_eV": 3.35}, "structure": {"cell": {"a": 4.83, "c": 8.384}, "sites": [["Na", "2a", 0, 0, 0], ["Zn", "4d", 0, 0.5, 0.25], ["Ga", "2b", 0, 0, 0.5], ["O", "8i", 0.2166, 0.2166, 0.3677]], "relaxed_in": "r²SCAN", "starting_structure": "a calculated one from the Alexandria database"}, "ground_state": {"method": "r²SCAN", "program": "dft", "energy_above_hull_meV_per_atom": 34, "band_gap_eV": 2.12, "magnetic_order": "none"}, "notes_on_the_results": {"notes": ["Spin–orbit coupling doesn't change the gap in r²SCAN on this structure, and so is taken not to change HSE06's."]}, "run_times": {"this_property": ["HSE06 single point with band energies (8 atoms, 5×5×5 k-mesh, bands at 3 k-points): 12 s on 16 vCPUs (AMD EPYC).", "r²SCAN+SOC single point with band energies (8 atoms, 5×5×5 k-mesh, with a search for the band edges over many further k-points): 13 s on 16 vCPUs (Intel Xeon).", "Together these used 6.7 vCPU-minutes.", "Of these, the runs added for a study of the band edges with spin–orbit coupling (methods run: r²SCAN+SOC) used 3.5 vCPU-minutes.", "A calculation may also rest on runs that weren't added for it."]}}